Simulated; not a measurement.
{"step": "CH3CH2C(O)CHCHCHCHCH* + O* → CH3CH2C(O)CHCHCCHCH* + OH*", "face": "Mo(110)", "about": "Part of a network of reactions for the thermal atomic layer deposition of Mo on itself. The slab was cut from the crystal at rev-vdW-DF2's lattice (a = 3.149 Å), and is 6.7 Å thick, with its lowest 50% of atoms held. In rev-vdW-DF2's tests of this slab with Cl, CO and an adatom, a finer k-mesh than the energies' moved an energy of adsorption by up to 0.03 eV (1.5%), a wider cell (where the site was the same) by 0.02 eV (0.8%), and more held layers by 0.02 eV (0.9%), where the percentages are of those energies' mean size. ", "method": "Plane-wave PAW DFT in our DFT code. rev-vdW-DF2 made the structures and vibrations, from starts that learned potentials proposed, and r²SCAN+rVV10, optB88-vdW and RPBE are single points on those structures. optB88-vdW is close kin to rev-vdW-DF2, so their agreement shows little, and RPBE has no dispersion, so it binds large fragments too weakly. A star marks what is adsorbed. Each fragment is alone in its cell on a clean face, where a film that grows is crowded and rough. Energies are electronic, with no zero-point energy unless they say so. The slab is Mo100, with its lowest 50 atoms held, in a cell of 1.75 nm² by 25 Å, with a dipole correction. Its k-mesh is 2×2 shifted for structures and 3×3 for energies, which are extrapolated from a Gaussian smearing of 0.2 eV. Each energy had a search for lower electronic states. rev-vdW-DF2's also tested for a magnet, and the other methods have spin only where it found one. Wavenumbers are with the slab held still, so by the reduced mass the stretch of a bond to one of its atoms is too low, by up to about half where that atom is much the lighter. Reactants and products are each at their lowest found, and apart, from runs that aren't among those timed here. Atoms count as bonded within 1.22 times the sum of their covalent radii plus 0.1 Å, and hollows of different stacking aren't told apart.", "search": "The learned potential PET-MAD began 18 scans and 40 guesses with the bonds half made, and refined the lowest, which it also tried at 24 other places. Another learned potential climbed from 32 copies of the lowest tops. DFT tried 3 of the lowest paths, and a lower one may exist. Moves between sites and conformers are taken to be faster than the step. One calculator jumped between all these structures, which is the likely cause of any warning on its trajectory's energy.", "known_errors": ["Against 15 barriers of small molecules on Ru, Rh, Ir and NiAl, derived from measurements (three are those of functionals that match molecular beams, one of them RPBE), the mean absolute error was 0.41 eV (46% of the mean size) in rev-vdW-DF2, 0.50 (55%) in r²SCAN+rVV10, 0.35 (39%) in optB88-vdW and 0.16 (18%) in RPBE. On average rev-vdW-DF2 put the 7 from the gas 0.56 eV (77%) too low, the 5 splittings on the surface 0.29 eV (31%) too low and the 3 recombinations 0.28 eV (22%) too high. In rev-vdW-DF2, 29 differences between them of over 0.2 eV (0.87 on average) were 58% off, and 86% had the right sign. So rev-vdW-DF2 missed our pass mark (0.2 eV and 25%, with differences under 50% off and 85% right in sign). RPBE met it. Trends between faces are barely tested. No measured case had a halogen, a precursor or a large ligand, or was on Mo or a silicide.", "A random 162 steps were searched again on PET-MAD alone, about three times as hard and from another seed. In rev-vdW-DF2 its top was over 0.1 eV lower (about 14% of a typical barrier) in 24, and that much higher in 11. Only 10 of the lower ones were converged saddles that lead to the products, and those were at most 0.5 eV lower.", "As a test of the program alone, VASP made r²SCAN+rVV10 single points on the same structures for 1099 steps of smaller fragments without spin. Its barriers differed from our DFT code's by a mean 0.004 eV (0.6% of their mean size), and by at most 0.03."], "outcome": "The top is a saddle that was converged on DFT's forces, with a negative curvature along its mode. DFT relaxations from its two sides gave the structures before and after it. Those could stop at 0.05 eV/Å, so either may be a shelf and no true minimum.", "top_above_the_reactants_eV": {"rev-vdW-DF2": 1.37, "r²SCAN+rVV10": 1.5, "optB88-vdW": 1.39, "RPBE": 1.5, "range": "0.13 eV, 9% of their mean size (0.13 eV without RPBE)"}, "reaction_energy_eV": {"rev-vdW-DF2": 0.63, "r²SCAN+rVV10": 0.62, "optB88-vdW": 0.63, "RPBE": 0.72, "range": "0.10 eV, 15% of their mean size (0.01 eV without RPBE)", "signs": "agree"}, "rates": {"about": "By transition-state theory, at kT/h over the highest in free energy of the top and the two sides, with no tunnelling, diffusion or count of equivalent paths. Where two fragments meet, a constant is per site, and is to be multiplied by both coverages. The adsorbate's atoms vibrate harmonically on a rigid slab, with imaginary modes and those under 50 cm⁻¹ raised to that, which understates the entropy of what is loosely bound.", "°C": [200, 300, 400], "forward": {"rev-vdW-DF2_zero_point_change_to_the_top_eV": -0.07, "rev-vdW-DF2_prefactor_over_the_top_at_300_°C_per_s": "7.6e+12", "log10_rate_constant_per_s": {"rev-vdW-DF2": [-1.0, 1.4, 3.2], "r²SCAN+rVV10": [-2.4, 0.3, 2.2], "optB88-vdW": [-1.3, 1.2, 3.0], "RPBE": [-2.4, 0.3, 2.2], "range": [1.4, 1.1, 1.0], "range_without_RPBE": [1.4, 1.1, 1.0]}}, "backward": {"rev-vdW-DF2_zero_point_change_to_the_top_eV": -0.07, "rev-vdW-DF2_prefactor_over_the_top_at_300_°C_per_s": "5.7e+12", "log10_rate_constant_per_s": {"rev-vdW-DF2": [5.6, 6.9, 7.7], "r²SCAN+rVV10": [4.1, 5.6, 6.7], "optB88-vdW": [5.3, 6.6, 7.6], "RPBE": [5.2, 6.5, 7.4], "range": [1.5, 1.3, 1.0], "range_without_RPBE": [1.5, 1.3, 1.0]}}}, "in_rev-vdW-DF2": {"apart": {"CH3CH2C(O)CHCHCHCHCH*": "C to 3 Mo (×2); C to 1 Mo (×3); H to 1 Mo (×2); C to 2 Mo; O to 2 Mo", "O*": "O to 3 Mo", "CH3CH2C(O)CHCHCCHCH*": "C to 3 Mo (×2); C to 1 Mo (×3); C to 2 Mo; H to 1 Mo; O to 2 Mo", "OH*": "O to 3 Mo"}, "along_the_path": {"before": {"eV_against_the_top_on_the_structures_mesh": -0.72, "parting_C5–H6_Å": 1.1, "forming_H6–O20_Å": 1.98, "bonded": "C to 3 Mo; H to 1 Mo; C to 1 Mo (×4); C to 2 Mo; O to 3 Mo (×2)"}, "top": {"eV_against_the_top_on_the_structures_mesh": 0.0, "parting_C5–H6_Å": 1.45, "forming_H6–O20_Å": 1.22, "bonded": "C to 3 Mo; C to 1 Mo (×4); C to 2 Mo; H to 1 Mo; O to 2 Mo; O to 3 Mo"}, "after": {"eV_against_the_top_on_the_structures_mesh": -0.54, "parting_C5–H6_Å": 2.69, "forming_H6–O20_Å": 0.98, "bonded": "C to 3 Mo (×2); C to 1 Mo (×3); C to 2 Mo; O to 2 Mo; O to 3 Mo"}}, "at_the_top": {"bonds_to_the_slab_Å": {"C1–Mo(s)": [2.19, 2.24, 2.34], "C3–Mo(s)": [2.27], "C5–Mo(s)": [2.24, 2.34], "H6–Mo(s)": [2.02], "C7–Mo(s)": [2.32], "C9–Mo(s)": [2.55], "C11–Mo(s)": [2.24], "O12–Mo(s)": [2.08, 2.2], "O20–Mo(s)": [2.05, 2.11, 2.21]}, "own_bonds_Å": {"C1–C3": 1.45, "C3–C5": 1.45, "C5–C7": 1.46, "C7–C9": 1.43, "C9–C11": 1.45, "C11–O12": 1.42, "C11–C13": 1.52, "C13–C16": 1.53, "H6–O20": 1.22}, "bader_charge_e": -2.82, "bader_charges_e": {"C1": -0.61, "C3": -0.14, "C5": -0.48, "C7": -0.17, "C9": -0.15, "C11": 0.26, "O12": -1.07, "C13": 0.06, "C16": 0.03, "O20": -1.08}, "work_function_eV": {"clean": 4.84, "with_it": 4.39}, "d_band_centre_of_the_bonded_atoms_when_clean_eV": -0.2, "largest_move_of_a_slab_atom_Å": 0.15, "wavenumbers_cm-1": "1347i 65 78 112 177 182 209 256 266 283 304 348 370 385 391 410 426 470 486 489 562 574 608 657 669 727 764 785 827 875 925 947 1007 1032 1063 1078 1123 1153 1174 1189 1205 1269 1286 1307 1353 1363 1372 1398 1413 1441 1451 2631 2890 2945 2961 2982 2989 3009 3018 3056", "structure_Å": "C1 0.00 0.00 1.58; H2 -0.09 -1.00 2.10; C3 0.99 0.83 2.23; H4 1.62 0.41 3.02; C5 1.22 2.20 1.83; H6 -0.19 2.52 1.90; C7 2.38 2.97 2.28; H8 3.16 2.44 2.85; C9 2.46 4.40 2.33; H10 3.34 4.78 2.85; C11 1.44 5.40 2.11; O12 0.19 4.90 1.65; C13 1.28 6.48 3.17; H14 2.27 6.92 3.37; H15 0.65 7.29 2.75; C16 0.64 5.94 4.45; H17 -0.35 5.51 4.25; H18 0.52 6.75 5.19; H19 1.27 5.16 4.91; O20 -1.30 2.49 1.40; Mo(s) -0.48 -1.72 0.06; Mo(s) -1.45 0.81 0.15; Mo(s) 1.42 0.74 0.01; Mo(s) 0.31 3.32 0.12; Mo(s) 3.14 3.33 0.12; Mo(s) 2.25 5.90 0.08; Mo(s) -0.61 5.96 0.04; Mo(s) -2.49 3.42 0.01"}}, "notes": ["Whatever has over nine atoms other than H is in a wider cell than the rest. Each energy is taken against its own cell's clean slab."], "run_times": ["a search for a fragment's poses with the learned potential PET-MAD (119 atoms): 1,041 s on 16 vCPUs (AMD EPYC).", "a search for a step's saddles with the learned potential PET-MAD (120 atoms): 2,217 s on 16 vCPUs (AMD EPYC).", "rev-vdW-DF2 search for a saddle and its ends in our DFT code, with the learned potential PET-MAD choosing the steps (120 atoms): 2,300 s on 16 vCPUs (AMD EPYC).", "rev-vdW-DF2 relaxation of a slab in our DFT code (100 atoms): 112 s on 16 vCPUs (AMD EPYC).", "rev-vdW-DF2 single point on a slab in our DFT code, with a search for lower electronic states, 3 runs (100 to 120 atoms): 64 to 910 s each on 16 vCPUs (AMD EPYC).", "r²SCAN+rVV10 single point on a slab in our DFT code, with a search for lower electronic states, 2 runs (100 to 120 atoms): 253 to 458 s each on 16 vCPUs (AMD EPYC).", "optB88-vdW single point on a slab in our DFT code, with a search for lower electronic states, 2 runs (100 to 120 atoms): 78 to 182 s each on 16 vCPUs (AMD EPYC).", "RPBE single point on a slab in our DFT code, with a search for lower electronic states, 2 runs (100 to 120 atoms): 63 to 128 s each on 16 vCPUs (AMD EPYC).", "searches for saddles and their ends with a learned potential, and not DFT (120 atoms): 22 s on one shared H100.", "rev-vdW-DF2 force constants of an adsorbate by finite differences in our DFT code, 4 runs (120 atoms): 1,375 to 1,748 s each on 16 vCPUs (AMD EPYC)."]}